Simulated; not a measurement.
{"formula": "Ba2In3Al5", "space_group": "P-4m2", "property": "optical response and colour of a metal", "method": {"name": "r²SCAN", "program": "dft", "known_error": "In our tests on 21 metals, its reflectance near 633 nm missed the measured one by 4 percentage points in the median, but by 19 to 28 in copper, TiN and AuAl₂, and in an earlier test by 38 in VN."}, "notes": ["The spectrum is that of independent particles, without local fields or spin–orbit coupling. The free electrons' damping isn't calculated, but taken as 0.1 eV. The transitions between bands are smeared by 0.1 eV, and their lifetimes, which would smooth peaks and dips, are left out.", "A reflectance is a flat surface's at normal incidence, and the colour is that of its mirror reflection in daylight. They and ε are means over polarisations. The film is free-standing and has that mean ε, and the sunlight is AM1.5G. The sphere is far smaller than the wavelength, and a value for a range is a mean over photon energy.", "The lowest plasmon is taken as the first energy at which ε₁ rises through zero with an ε₂ under 2, or under 5 if that zero is sharp. The strongest peak of energy loss can lie far higher. Over 8 eV ε₁ often grazes zero, so the plasmon can be many eV wide, and another zero could have counted. Its energy hasn't been tested against measurement."], "values": {"unscreened_plasma_energy_of_free_electrons_eV": 3.75, "least_unscreened_plasma_energy_over_polarisations_eV": 1.49, "polarisation_of_plasmon_and_onset": "across c", "lowest_plasmon_eV": 11.3, "interband_onset_eV": null, "reflectance_percent": {"450 nm": 65, "550 nm": 62, "633 nm": 61, "650 nm": 61}, "permittivity_at_633_nm": {"ε1": 0.13, "ε2": 32}, "interband_ε2": {"0.5 eV": 30, "0.75 eV": 31, "1 eV": 22, "1.25 eV": 20, "1.5 eV": 27, "2 eV": 31, "3 eV": 16, "5 eV": 4.2}, "colour_CIELAB": {"L*": 83, "a*": -1, "b*": -2, "C*": 2}, "sunlight_absorbed_by_an_opaque_piece_percent": 39, "daylight_through_a_10_nm_film_percent": 14, "width_of_hyperbolic_range_eV": 0.0, "absorption_of_a_small_sphere_in_water_um2_per_um3": {"400 to 700 nm": 11, "700 to 1350 nm": 4.3}, "mean_interband_ε2_from_800_to_2500_nm": 25}, "structure": {"cell": {"a": 4.722, "c": 11.643}, "sites": [["Ba", "2g", 0, 0.5, 0.2609], ["In", "1a", 0, 0, 0], ["In", "2g", 0, 0.5, 0.8566], ["Al", "1b", 0.5, 0.5, 0], ["Al", "1c", 0.5, 0.5, 0.5], ["Al", "1d", 0, 0, 0.5], ["Al", "2g", 0, 0.5, 0.6191]], "relaxed_in": "r²SCAN", "starting_structure": "a calculated one from the Alexandria database"}, "ground_state": {"method": "r²SCAN", "program": "dft", "energy_above_hull_meV_per_atom": 22, "magnetic_order": "none"}, "notes_on_the_results": {"notes": ["The free electrons' plasma energy is 3.75 eV (4.5 across c and 1.5 along c). The plasmon is given for light polarised across c, where the crystal conducts best. That polarisation's ε₁ first rises through zero at 1.20 eV, but with an ε₂ of 17 that is too damped to count as a plasmon. The lowest zero that is sharp, or has little loss, is the plasmon at 11.30 eV.", "Up to 8 eV, the mean ε₂ of the transitions between bands has a local peak of 37 at 1.8 eV. For light polarised across c, the ε₂ of the transitions between bands is already over 1 at 0.3 eV, the lowest energy that is looked at, so no onset is given. A clear window, in which it stays under 1 just above the plasmon, is looked for only where the plasmon lies under 5 eV.", "At 633 nm, by axis, ε is −2.1 + 32i across c and 4.5 + 31i along c. Depending on the polarisation, it reflects 62% across c and 59% along c, a contrast of 3 points.", "Between 0.5 and 5 eV, a small sphere of it in water absorbs with its most prominent peak at 1.18 eV, where its cross-section for each volume is 5.5 μm² per μm³ and ε is −1.2 + 17i for the polarisation that absorbs most. By 5 eV that cross-section has risen further, to 110. The sphere's plasmon needs ε₁ near −3.5 and a small ε₂.", "From 0.3 eV, the lowest energy that is looked at, to 1.19 eV, ε₁ is negative for one polarisation and positive for another, and that is the widest of several such stretches. But to count as hyperbolic it has to be larger in size than ε₂ in both, and no such range is 0.05 eV wide. Within that stretch it comes nearest at 0.30 eV, where ε is −266 + 146i across c and 35 + 39i along c."]}, "run_times": {"this_property": ["r²SCAN single point with independent-particle optics (10 atoms, 256 k-points, 128-point k-mesh for the optics, 120 bands, k·p interpolation between the k-points): 93 s on 4 vCPUs (AMD EPYC)."]}}